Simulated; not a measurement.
{"formula": "Nd(HF)(BF4)2F", "space_group": "P2_1/m", "property": "orbital make-up of the electronic states", "method": {"name": "r²SCAN, with Löwdin's projections of the states", "program": "our DFT code", "known_error": "In our tests on 61 crystals, our DFT code and VASP agreed within 0.05 eV on a centre and 1 point on a share nine times in ten, but another choice of orbitals often changes a share by 10 to 60% of itself, and typically moves a centre by 0.1 eV, or by 0.3 for an early metal's d and 0.7 for a metal's p."}, "notes": ["Our DFT code projects the states on free atoms' orbitals, made orthogonal by Löwdin's method, and our own script averages over energy, so counts and shares are approximate.", "A shell's centre is the mean energy of the middle 80% of its filled states, over all its element's atoms, and its marks are the means around their 10% and 90% points. Its count includes its share of the bonds, so a formally empty shell has one too.", "What a shell has below the lowest energy that is counted, as in the 2s bands of N, O and F, is left out, so its count can be short.", "Energies are from the valence-band top, and states are counted down to −12 eV. A shell may have gaps between its marks, so its centre is a mean and needn't be a level. Weight in a distant band can pull a mark far out, and the centre too.", "The shares of the highest filled and the lowest empty state are means over any states that are degenerate with them. Those within 0.3 eV can differ, since a flatter band nearby can outweigh that state.", "The rest of the states lies in shells that aren't named, such as most elements' outer s, or in no orbital, as between the atoms. Most metals' empty p shells aren't projected on, so their neighbours' counts and shares take in part of that weight.", "The d shell of Nd is wide enough to take in part of the neighbours' states, so its weight in the filled states can be too high.", "The remaining notes are on the crystal's structure and ground state.", "Nd is calculated as trivalent, with its 4f electrons held in the core, so their moment and levels are left out. Its PAW file is pslibrary's, regenerated with an added f projector that was set by agreement with VASP.", "The gap in r²SCAN is usually too narrow, but the 4f levels that are left out, above all Pr's and Tb's, can really lie inside a wide gap, and make the real one narrower still."], "structure": {"cell": {"a": 7.143, "b": 5.878, "c": 8.719, "beta": 112.97}, "sites": [["Nd", "2e", 0.2345, 0.25, 0.1574], ["B", "2e", 0.4219, 0.25, 0.8108], ["B", "2e", 0.739, 0.25, 0.5495], ["H", "2e", 0.9447, 0.25, 0.3616], ["F", "2a", 0, 0, 0], ["F", "2e", 0.2796, 0.25, 0.8868], ["F", "2e", 0.3298, 0.25, 0.6421], ["F", "2e", 0.5735, 0.25, 0.396], ["F", "2e", 0.9506, 0.25, 0.2532], ["F", "2e", 0.9196, 0.25, 0.524], ["F", "4f", 0.2683, 0.556, 0.3593], ["F", "4f", 0.4516, 0.5557, 0.1317]], "relaxed_in": "r²SCAN", "starting_structure": "a calculated one from the Materials Project"}, "values": {"filled_shells": {"Nd 5d": {"electrons_per_atom": 0.9, "centre_eV": -2.82, "lower_mark_eV": -5.7, "upper_mark_eV": -0.9}, "B 2p": {"electrons_per_atom": 0.8, "centre_eV": -4.64, "lower_mark_eV": -5.3, "upper_mark_eV": -3.3}, "H 1s": {"electrons_per_atom": 0.3, "centre_eV": -5.86, "lower_mark_eV": -6.8, "upper_mark_eV": -4.6}, "F 2p": {"electrons_per_atom": 5.5, "centre_eV": -2.13, "lower_mark_eV": -5.3, "upper_mark_eV": -0.4}}, "shares_within_0.3_eV_of_the_valence_band_top_percent": {"F 2p": 99}, "shares_within_0.3_eV_of_the_conduction_band_bottom_percent": {"Nd 5d": 89, "F 2p": 4, "B 2p": 1, "the rest": 6}, "shares_of_the_highest_filled_state_percent": {"F 2p": 100}, "shares_of_the_lowest_empty_state_percent": {"Nd 5d": 90, "F 2p": 2, "B 2p": 1, "H 1s": 1, "the rest": 6}}, "ground_state": {"method": "r²SCAN", "program": "our DFT code", "energy_above_hull_meV_per_atom": 0, "magnetic_order_without_4f_moments": "none"}, "run_times": {"this_property": ["Our DFT code, r²SCAN single point with density of states (28 atoms, 60 k-points, 630-point k-mesh for the density of states): 49 s on 16 vCPUs (AMD EPYC)."]}}